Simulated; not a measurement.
{"formula": "SrFeZr2N4", "space_group": "Cmcm", "property": "magnetic ground state among collinear orders", "method": {"name": "r²SCAN", "program": "dft", "known_error": "On metals of V to Ni other than oxides and halides in our tests, it told rightly whether a magnet has a net moment or is an antiferromagnet in 82 of 96, made strong magnets' net moments 14% too large on average, and gave moments to 13 of 22 that have no magnetic order. Its competing phases and elements may have used any of our builds. Put on one zero, their energies agreed within 0.13 meV per atom in nine of ten, but about one magnetic run in fifty ended in another state."}, "notes": ["The moments are spins alone, and a site's is that within a sphere whose radius is about 0.4 of its atom's shortest bond.", "A label such as N2 counts that element's sites, in the structure's order.", "Plain r²SCAN's moments in the antiferromagnetic metals that we tested were about right where the measured ones are large, but 1 to 2 μB too high where those are about 2 μB or less. Plain r²SCAN also gives moments, small or large, to many metals that have no magnetic order."], "caution": "Some of these results are doubtful; see the notes after them.", "values": {"magnetic_order": "antiferromagnetic", "kind_of_order_is_decided_in_this_method": true, "net_moment_μB_per_formula_unit": 0.0, "site_moments_μB": {"Fe": [2.79, -2.79], "N2": [0.04, -0.04], "N3": [0.11, -0.11]}, "list_of_orders": [{"order": "the ground state's order (spins opposed in all of the Fe–Fe pairs at 3.32 Å, half at 5.87 Å and none at 6.82 Å)", "energy_meV_per_magnetic_atom": -116}, {"order": "spins opposed in all of the Fe–Fe pairs at 3.32 Å, half at 5.87 Å and all at 6.82 Å", "energy_meV_per_magnetic_atom": -113}, {"order": "spins opposed in all of the Fe–Fe pairs at 3.32 Å, half at 5.87 Å and half at 6.82 Å", "energy_meV_per_magnetic_atom": -108}, {"order": "spins opposed in half of the Fe–Fe pairs at 3.32 Å, 1/4 at 5.87 Å and none at 6.82 Å", "energy_meV_per_magnetic_atom": -80}, {"order": "parallel spins", "energy_meV_per_magnetic_atom": 0}]}, "structure": {"cell": {"a": 3.296, "b": 11.263, "c": 11.265}, "sites": [["Sr", "4c", 0, 0.0992, 0.25], ["Fe", "4c", 0, 0.8304, 0.25], ["Zr", "8f", 0, 0.3677, 0.0476], ["N", "4a", 0, 0, 0], ["N", "4c", 0, 0.4213, 0.25], ["N", "8f", 0, 0.2624, 0.609]], "relaxed_in": "r²SCAN", "starting_structure": "a calculated one from the Alexandria database"}, "ground_state": {"method": "r²SCAN", "program": "dft", "energy_above_hull_meV_per_atom": 0}, "notes_on_the_results": {"notes": ["By their coarse meshes of k-points, the list's energies can be several meV off.", "Spins are opposed in all of the Fe–Fe pairs at 3.30 Å. The spins form (110) layers 1.1 to 2.1 Å apart, two up and two down.", "This is the lowest state found from 12 collinear starts. The list's distances and energies, per Fe, are from rougher runs with fewer k-points, on the structure relaxed from parallel spins. With the two compared states relaxed and with the full k-points, this state lies 164 meV per Fe below parallel spins. The list leaves out further states, from −76 up.", "In its magnetic order, a distortion strains the crystal by up to 0.3% and shifts atoms by up to 0.04 Å, which is averaged out in the structure that is given. Before that averaging, Fe has 4 N (2 at 1.90, 1 at 1.91 and 1 at 1.97 Å).", "Without a U, r²SCAN may turn an insulating nitride with moments into a metal: in our tests HSE06 opened a gap of over 0.3 eV in 12 of 40 such metals."]}}